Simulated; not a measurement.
{"formula": "FePt2Sn4", "space_group": "R-3m", "property": "electric field gradients and quadrupole couplings", "method": {"name": "r²SCAN", "program": "dft", "known_error": "These runs use the DFT code's usual PAW data, as the ground state did."}, "notes": ["The gradients are for atoms at rest. Vzz is the tensor's principal value of largest size. A site's number counts its element's sites in the structure's order.", "Spin–orbit coupling is left out, which can move the gradients at and beside Pt and Sn. In our tests it moved some heavy elements' by next to nothing, and Bi's in Bi₂Se₃ by over half.", "We haven't compared a gradient at Pt with measurement, so the known error doesn't cover it.", "The gradients are those of the magnetic state, whose order, uneven filling of the orbitals or slight distortion can give a site a gradient or an asymmetry that the structure's symmetry forbids. Where it makes a site's atoms differ, the largest is given.", "The remaining notes are on the crystal's structure and ground state.", "r²SCAN puts the magnetic metals Cr, Fe and Co too low in energy beside many of their compounds, so one that has been made can seem unstable, most of all where that element is among its competing phases.", "r²SCAN can give a metal moments that are too large, or that the real one lacks, and can choose the wrong order."], "caution": "Some of these results are doubtful; see the notes after them.", "values": {"sites": {"Fe": {"Vzz_1e21_V_per_m2": -5.5, "asymmetry": 0.4}, "Pt": {"Vzz_1e21_V_per_m2": -7.05, "asymmetry": 0.01, "Vzz_axis": "along c (towards a neighbouring Fe)"}, "Sn1": {"Vzz_1e21_V_per_m2": 6.69, "asymmetry": 0.08}, "Sn2": {"Vzz_1e21_V_per_m2": 11.1, "asymmetry": 0.05}}}, "structure": {"cell": {"a": 4.325, "c": 27.168}, "sites": [["Fe", "3a", 0, 0, 0], ["Pt", "6c", 0, 0, 0.0949], ["Sn", "6c", 0, 0, 0.2011], ["Sn", "6c", 0, 0, 0.3791]], "relaxed_in": "r²SCAN", "starting_structure": "a calculated one from the Alexandria database"}, "ground_state": {"method": "r²SCAN", "program": "dft", "energy_above_hull_meV_per_atom": 51, "magnetic_order": "antiferromagnetic"}, "notes_on_the_results": {"notes": ["At Pt, a coarser mesh of k-points changes the gradient by 7%.", "By Löwdin's projections in the DFT code, Pt's d orbitals hold 9.04 electrons, and dxy + dx²−y² − (dxz + dyz)/2 − dz² is +0.04, with z along the axis of Vzz. These counts move charge from anions to cations, so they compare only between sites with like neighbours, and to about 0.03 electron. A positive imbalance makes Vzz more positive, but uneven p orbitals, which aren't counted, often outweigh it.", "The gradient at Pt is what is left of large parts that cancel.", "At Fe, Sn1 and Sn2, a coarser mesh of k-points may change the gradient by up to a quarter, or by 0.04 × 10²¹ V/m² where it is small.", "The remaining notes are on the crystal's structure and ground state.", "In its magnetic order, a distortion strains the crystal by up to 0.3% and shifts atoms by up to 0.01 Å, which is averaged out in the structure that is given."]}, "run_times": {"this_property": ["r²SCAN single point with electric field gradients, 3 runs (14 atoms, 756 k-points, spin-polarised): 82 s to 4.2 min each on 16 vCPUs (Intel Xeon), summing to 9.6 min.", "r²SCAN search for the lowest filling of the orbitals with electric field gradients (14 atoms, 756 k-points, spin-polarised): 4.2 min on 16 vCPUs (Intel Xeon).", "r²SCAN single point with electric field gradients on a coarser k-mesh as a check, 3 runs (14 atoms, 360 k-points, spin-polarised): 46 s to 2.0 min each on 16 vCPUs (Intel Xeon), summing to 4.0 min.", "r²SCAN search for the lowest filling of the orbitals with electric field gradients on a coarser k-mesh as a check (14 atoms, 360 k-points, spin-polarised): 5.3 min on 16 vCPUs (Intel Xeon).", "r²SCAN single point (14 atoms, 400 k-points, spin-polarised): 72 s on 16 vCPUs (Intel Xeon).", "Together these used 6.5 vCPU-hours."]}}